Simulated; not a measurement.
{"formula": "La4Ir2Zn", "space_group": "Cm", "property": "Mössbauer parameters", "of": {"nucleus": "193Ir"}, "method": {"name": "r²SCAN", "program": "dft", "known_error": "These runs use's own PAW data, which differ from the ground state's."}, "notes": ["Spin–orbit coupling is left out, which can move the gradients at and beside Ir. In our tests it moved some heavy elements' by next to nothing, and Bi's in Bi₂Se₃ by over half.", "Where the asymmetry is near 1, the signs and Vzz's axis say little."], "values": {"sites": {"Ir1": {"isomer_shift_mm_per_s": 2.83, "quadrupole_splitting_mm_per_s": 3.18, "Vzz_1e21_V_per_m2": 19.5, "asymmetry": 0.6, "Vzz_axis": "at 46° to its shortest bond (to La)"}, "Ir2": {"isomer_shift_mm_per_s": 3.09, "quadrupole_splitting_mm_per_s": -2.66, "Vzz_1e21_V_per_m2": -17.3, "asymmetry": 0.08, "Vzz_axis": "towards a neighbouring La"}, "Ir3": {"isomer_shift_mm_per_s": 2.52, "quadrupole_splitting_mm_per_s": -2.99, "Vzz_1e21_V_per_m2": -17.1, "asymmetry": 0.92, "Vzz_axis": "at 15° to its shortest bond (to Zn)"}}, "mean_isomer_shift_mm_per_s": 2.74}, "structure": {"cell": {"a": 12.087, "b": 9.031, "c": 7.875, "beta": 110.2}, "sites": [["La", "2a", 0, 0, 0], ["La", "2a", 0.003, 0, 0.5269], ["La", "2a", 0.4819, 0, 0.9905], ["La", "2a", 0.4994, 0, 0.5339], ["La", "4b", 0.2218, 0.2335, 0.8767], ["La", "4b", 0.2425, 0.2251, 0.3877], ["Ir", "2a", 0.2642, 0, 0.6504], ["Ir", "2a", 0.278, 0, 0.1557], ["Ir", "4b", 0.4533, 0.2575, 0.7378], ["Zn", "2a", 0.779, 0, 0.1625], ["Zn", "2a", 0.7863, 0, 0.6493]], "relaxed_in": "r²SCAN", "starting_structure": "a calculated one from the Alexandria database"}, "ground_state": {"method": "r²SCAN", "program": "dft", "energy_above_hull_meV_per_atom": 51, "magnetic_order": "none"}, "notes_on_the_results": {"notes": ["The parameters are for atoms at rest. Velocities are for the γ ray of 73 keV. The splitting has the sign of eQVzz, for the ground level's tabulated quadrupole moment Q of +751 mb (Stone, IAEA, INDC(NDS)-0833, 2021). A site's number counts its element's sites in the structure's order.", "By Löwdin's projections in the DFT code, Ir1's d orbitals hold 8.06 electrons, and dxy + dx²−y² − (dxz + dyz)/2 − dz² is −0.02, with z along the axis of Vzz; Ir2's d orbitals hold 8.14 electrons, and dxy + dx²−y² − (dxz + dyz)/2 − dz² is −0.01, with z along the axis of Vzz; Ir3's d orbitals hold 8.09 electrons, and dxy + dx²−y² − (dxz + dyz)/2 − dz² is −0.03, with z along the axis of Vzz. These counts move charge from anions to cations, so they compare only between sites with like neighbours, and to about 0.03 electron. A positive imbalance makes Vzz more positive, but uneven p orbitals, which aren't counted, often outweigh it.", "The isomer shift is against Ir metal, from the density at the nucleus by a straight line that is fitted to the measured shifts of 7 sites. So few sites make the known error itself unsure, and five of them are complex ions, which we calculated in salts of our own choice."]}, "run_times": {"this_property": ["r²SCAN single point with electric field gradients (14 atoms, 480 k-points): 3.4 min on 16 vCPUs (Intel Xeon).", "r²SCAN single point with electric field gradients on a coarser k-mesh as a check (14 atoms, 216 k-points): 2.0 min on 4 vCPUs (Intel Xeon).", "r²SCAN single point (14 atoms, 216 k-points): 2.5 min on 16 vCPUs (Intel Xeon).", "Together these used 1.7 vCPU-hours."]}}